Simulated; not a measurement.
{"formula": "Cs3Rb2InBr6", "space_group": "C2/m", "property": "relaxed structure and formation energy", "method": {"name": "r²SCAN+rVV10", "program": "dft"}, "notes": ["A learned potential took the relaxation's first steps, and DFT finished it. No distortion of lower symmetry was looked for, except any that an order of spins or orbitals brings, so the crystal may be unstable against one.", "The hull is built from a list of measured and predicted phases of these elements, in the same method. Most of those were relaxed by a learned potential and then loosely by DFT, which in a few left the potential's cell as it was.", "A label such as Cs1 counts that element's sites, in the structure's order.", "The formation energy is relative to bcc Cs, bcc Rb, fcc In and solid Br₂.", "Our list of phases has no other structure of this formula, so none was compared.", "The gap of a halide in r²SCAN+rVV10 is typically 25 to 35% too narrow, by our tests."], "values": {"formation_energy_eV_per_atom": -1.773, "energy_above_hull_meV_per_atom": 48, "cohesive_energy_eV_per_atom": 3.07, "band_gap_eV": 3.38, "gap_is_direct": false, "least_direct_gap_eV": 3.53, "density_g_per_cm3": 3.79, "volume_Å3_per_atom": 42.53, "magnetic_order": "none", "dimensions_of_bonding": 3, "is_polar": false, "nearest_neighbours_Å": {"In–Br": 3.35, "Rb–Br": 3.41, "Cs–Br": 3.56}, "neighbours": {"Cs1 and Cs2": "6 Br at 3.56 to 3.63 Å [CsBr₆ octahedron, angles 86 to 94°]", "Rb": "6 Br (3 at 3.41 and 3 at 3.43 Å) [RbBr₆ octahedron, angles 86 to 93°]", "In": "6 Br (2 at 3.35 and 4 at 3.37 Å) [InBr₆ octahedron, angles 86 to 94°]", "Br1": "1 In at 3.35 Å, 2 Rb at 3.41 Å and 3 Cs (2 at 3.56 and 1 at 3.63 Å)", "Br2": "3 Rb at 3.43 Å and 3 Cs (1 at 3.57 and 2 at 3.58 Å)", "Br3": "2 In at 3.37 Å, 1 Rb at 3.41 Å and 3 Cs (1 at 3.56 and 2 at 3.62 Å)"}, "lowest_mixture_of_other_formulas": [{"formula": "CsBr", "space_group": "Pm-3m", "share_of_atoms": 0.333, "formation_energy_eV_per_atom": -2.06, "structure_is_from": "the Materials Project"}, {"formula": "RbBr", "space_group": "Pm-3m", "share_of_atoms": 0.333, "formation_energy_eV_per_atom": -1.985, "structure_is_from": "the Materials Project"}, {"formula": "Cs3InBr6", "space_group": "P4_2/m", "share_of_atoms": 0.278, "formation_energy_eV_per_atom": -1.702, "structure_is_by_analogy": true}, {"formula": "In", "share_of_atoms": 0.056}], "energy_above_that_mixture_meV_per_atom": 48}, "structure": {"cell": {"a": 21.533, "b": 4.932, "c": 9.887, "beta": 103.56}, "sites": [["Cs", "2a", 0, 0, 0], ["Cs", "4i", 0.3333, 0, 0.6638], ["Rb", "4i", 0.3344, 0, 0.1671], ["In", "2c", 0, 0, 0.5], ["Br", "4i", 0.1601, 0, 0.5921], ["Br", "4i", 0.1704, 0, 0.076], ["Br", "4i", 0.497, 0, 0.2658]], "relaxed_in": "r²SCAN+rVV10", "before_relaxation": {"source": "a calculated one from the Alexandria database", "space_group": "C2/m", "cell": {"a": 22.019, "b": 5.054, "c": 10.094, "beta": 103.36}, "sites": [["Cs", "2a", 0, 0, 0], ["Cs", "4i", 0.3338, 0, 0.665], ["Rb", "4i", 0.3343, 0, 0.1687], ["In", "2c", 0, 0, 0.5], ["Br", "4i", 0.1604, 0, 0.5891], ["Br", "4i", 0.1696, 0, 0.0761], ["Br", "4i", 0.4973, 0, 0.2658]]}}, "notes_on_the_results": {"notes": ["Through its 6 Br, In shares edges with 2 In. That count leaves out Cs and Rb.", "The RbBr in the mixture lies 3 meV per atom below its usual form, which is in space group Fm-3m (COD 9009737).", "No moments survive from a start with parallel spins.", "The band gap is indirect, from the zone-boundary point k = (0.5, 0.5, −0.5) to the zone-boundary point k = (0, 0, 0.5). The least direct gap lies at the zone-boundary point k = (1, 0, −0.5). Here k is in the reciprocal axes of the conventional cell."], "on_the_method": {"known_error": "On compounds with a large volume per atom in our tests, it missed measured formation enthalpies by 0.06 eV per atom and volumes by 1.7% on average. Its competing phases and elements may have used any of our builds. Put on one zero, their energies agreed within 0.13 meV per atom in nine of ten, but about one magnetic run in fifty ended in another state."}}, "run_times": {"relaxation_and_ground_state": ["The learned potential PET-MAD, first guess at the structure, which DFT may not use (12 atoms): 21 s on 4 vCPUs (AMD EPYC).", "r²SCAN+rVV10 single point (12 atoms, 24 k-points, spin-polarised): 10 s on 4 vCPUs (AMD EPYC).", "r²SCAN+rVV10 relaxation, 2 runs (12 atoms): 12 s (24 k-points, 6 steps) and 18 s (96 k-points, 2 steps) on 16 vCPUs (Intel Xeon).", "r²SCAN+rVV10 single point with band energies, 2 runs (12 atoms, 24 k-points): 8 s (bands at 44 k-points) and 12 s (bands at 60 k-points) on 16 vCPUs (Intel Xeon).", "Together these used 15 vCPU-minutes."]}}